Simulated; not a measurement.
{"material": "amorphous Bi₆₁Ta₃₉ oxide", "family": "optical oxide films and glasses", "design": {"base": "Bi", "second": "Ta", "second_percent": 39, "third": null, "third_percent": 0, "fourth": null, "fourth_percent": 0}, "nominal_atomic_percent": {"Bi": 21.11, "O": 65.4, "Ta": 13.49}, "method": "One cell of this glass, which learned potentials quenched from the melt and DFT then relaxed. One cell's values scatter about the glass's. Springs kept the hot anions from pairing. So fast a quench leaves more disorder than a real glass has, and the composition may really crystallise or unmix. VASP then calculated the cells in r²SCAN+rVV10 at one k-point, without spin. A learned potential proposes how the ions follow a strain or a field, and directions in which it slides are pinned. That can leave one cell's modulus a fifth too high. The moduli are Voigt's averages, an upper bound. Neighbours are counted within 1.32 times the cation's usual distance to its three nearest anions, and their means are over the cations. The mean bond length averages each kind of bond's median. The formation energy is from the elements' crystals and molecules, with no correction. The electrons' responses are plain r²SCAN's. The spectrum is of independent electrons on a finer mesh, with the empty bands raised by HSE06's shift. Tauc's line is fitted where α is 30,000 to 200,000 per cm, and no gap is given where it ends well below the cells' lowest transitions. The index is at 633 nm, from ε∞ in a finite field, with that spectrum's dispersion.", "check_against_measurements": {"summary": "Against measurements on dense films and bulk glasses of oxides and oxynitrides, this method's mean error, and its root-mean-square error in a change, were: density 1% low and 5% (45 cases); Young's modulus 18% low and 21% (29 cases); index 1% high and 3% (34 cases); dielectric constant κ 3% low and 37% (76 cases); Tauc gap 13% low and 23% (31 cases, and 1 with no value). Over amorphous materials of all sorts, they were 1% high and 2% for 50 bond lengths, and 1% high and 13% for 53 coordination numbers. No formation energy or thermal conductivity was compared.", "properties": {"density": {"bar": "met", "least_change_taken_as_resolved": "12%"}, "Young's modulus": {"bar": "missed, with an error in a change of 21% (23% among films), against a bar of 11% and 64% for predicting no change", "least_change_taken_as_resolved": "26%"}, "refractive index": {"bar": "missed, with an error in a change of 4.1% among films, against a bar of 3.5% and 19% for predicting no change", "least_change_taken_as_resolved": "7%"}, "dielectric constant κ": {"bar": "missed, with an error in a change of 37% (45% among films), against a bar of 15% and 90% for predicting no change", "least_change_taken_as_resolved": "57%"}, "Tauc gap": {"bar": "missed, with an error in a change of 23%, against a bar of 9% and 39% for predicting no change", "least_change_taken_as_resolved": "26%"}, "mean bond length": {"bar": "missed, with an error in a change of 2.7% among films, against a bar of 2% and 22% for predicting no change", "least_change_taken_as_resolved": "4%"}, "mean coordination number": {"bar": "missed, with an error in a change of 13% (15% among films), against a bar of 10% and 69% for predicting no change", "least_change_taken_as_resolved": "17%"}}}, "atoms_in_the_cell": {"Bi": 20, "O": 65, "Ta": 14}, "density_g_per_cm3": 8.278, "youngs_modulus_gpa": 58.973, "mean_coordination": 5.471, "mean_bond_length_angstrom": 2.148, "formation_energy_ev_per_atom": -2.204, "bulk_modulus_gpa": 56.118, "shear_modulus_gpa": 22.256, "electronic_dielectric_constant": 4.972, "hse06_gap_between_levels_at_gamma_ev": 4.044, "failures": [], "structure_from_the_learned_potential": {"cubic_cell_side_angstrom": 11.748, "positions_angstrom": {"Bi": [[1.763, 3.709, 6.282], [0.056, 10.068, 11.461], [6.862, 4.44, 6.183], [1.129, 4.966, 11.417], [1.644, 8.942, 4.23], [6.415, 9.837, 1.982], [10.243, 5.54, 4.87], [3.157, 0.17, 3.121], [3.787, 6.654, 5.985], [6.062, 5.21, 10.457], [8.38, 2.158, 4.147], [10.281, 6.645, 8.497], [6.493, 11.732, 8.522], [10.059, 2.91, 7.881], [7.021, 6.423, 3.272], [9.217, 8.797, 5.718], [5.27, 9.77, 5.264], [3.613, 9.697, 10.761], [10.041, 7.158, 1.282], [4.51, 3.97, 3.639]], "O": [[6.082, 0.89, 6.26], [4.186, 3.38, 5.771], [4.734, 10.494, 3.214], [5.411, 7.85, 6.627], [8.141, 8.676, 0.835], [0.251, 6.149, 1.396], [10.455, 0.48, 6.898], [2.209, 2.898, 11.046], [6.665, 8.508, 3.636], [8.113, 5.89, 5.305], [9.445, 9.417, 9.576], [2.616, 7.522, 2.484], [0.652, 4.156, 3.377], [9.565, 11.002, 11.709], [2.076, 1.663, 5.554], [8.763, 3.165, 5.952], [7.061, 8.243, 10.08], [1.219, 11.167, 6.944], [9.502, 6.939, 3.289], [5.928, 6.217, 8.602], [5.172, 6.04, 2.078], [3.673, 0.869, 1.182], [8.154, 10.855, 7.586], [0.062, 2.475, 6.713], [4.422, 1.591, 3.934], [5.448, 5.699, 4.875], [8.077, 8.032, 7.385], [11.707, 10.629, 9.154], [2.512, 9.431, 8.957], [2.248, 3.6, 8.353], [8.911, 5.47, 0.649], [11.27, 1.436, 4.035], [11.583, 10.165, 1.929], [0.324, 7.732, 8.694], [11.34, 3.705, 0.764], [9.096, 10.895, 3.48], [9.388, 0.605, 9.539], [10.896, 5.52, 10.453], [3.986, 1.556, 7.85], [0.189, 0.566, 11.361], [3.216, 0.81, 10.234], [10.725, 2.727, 10.211], [1.602, 8.516, 6.308], [2.669, 5.265, 1.345], [8.786, 2.505, 0.067], [10.377, 1.141, 1.672], [0.039, 10.878, 4.588], [4.947, 3.493, 9.787], [5.034, 8.58, 0.983], [1.274, 1.781, 1.804], [2.088, 10.791, 0.09], [10.828, 4.865, 7.439], [8.499, 4.435, 9.608], [6.744, 3.558, 4.19], [0.567, 7.069, 4.054], [4.331, 6.157, 11.085], [2.845, 5.359, 4.259], [6.915, 10.944, 10.668], [3.742, 8.341, 4.734], [5.646, 9.839, 8.249], [10.654, 9.572, 7.065], [3.702, 11.287, 5.591], [9.688, 3.452, 3.131], [10.412, 7.176, 6.176], [2.628, 8.067, 11.589]], "Ta": [[3.886, 7.008, 0.998], [11.429, 2.808, 2.456], [9.572, 4.205, 11.078], [10.029, 1.174, 11.294], [2.128, 1.105, 0.126], [0.373, 0.63, 5.877], [0.995, 9.335, 7.915], [4.317, 1.321, 5.952], [1.57, 5.926, 2.875], [8.182, 9.639, 10.943], [6.468, 8.051, 8.261], [9.949, 10.943, 8.294], [10.729, 11.444, 2.994], [3.411, 2.54, 9.383]]}}, "structure_relaxed_by_dft": {"cubic_cell_side_angstrom": 11.586, "positions_angstrom": {"Bi": [[1.561, 3.568, 6.227], [0.58, 9.38, 11.303], [6.48, 4.493, 6.291], [0.901, 4.839, 11.154], [1.751, 8.914, 3.996], [6.204, 9.877, 1.908], [9.859, 5.006, 5.08], [2.975, 0.329, 3.121], [3.482, 6.678, 6.064], [6.203, 5.688, 10.205], [7.766, 2.028, 4.205], [10.053, 6.587, 8.318], [6.208, 0.187, 9.071], [9.678, 2.616, 7.888], [6.914, 6.366, 3.361], [9.545, 8.579, 5.223], [5.291, 9.679, 5.177], [3.83, 9.198, 10.392], [9.741, 7.083, 1.306], [4.269, 4.088, 3.6]], "O": [[6.176, 1.341, 5.838], [3.866, 3.483, 5.728], [4.617, 10.475, 3.249], [5.041, 8.001, 6.811], [7.953, 8.601, 0.742], [0.085, 5.999, 1.282], [10.111, 0.012, 6.733], [2.389, 2.906, 10.9], [6.572, 8.484, 3.55], [7.871, 5.838, 5.423], [9.6, 8.906, 9.731], [2.491, 7.528, 2.375], [0.589, 4.12, 3.31], [9.284, 11.051, 11.336], [1.987, 1.537, 5.647], [8.481, 3.156, 5.829], [6.937, 8.17, 9.832], [1.195, 10.729, 6.745], [9.194, 6.801, 3.328], [6.343, 6.287, 8.149], [5.088, 5.932, 1.839], [3.801, 0.693, 1.229], [8.068, 10.586, 8.741], [11.464, 2.155, 6.787], [4.27, 1.768, 3.875], [5.216, 5.749, 4.929], [7.888, 8.535, 6.754], [0.218, 10.13, 9.117], [2.698, 8.881, 8.56], [2.234, 3.582, 8.251], [8.573, 5.358, 0.748], [11.36, 1.154, 3.945], [0.121, 9.899, 1.906], [0.455, 7.261, 8.532], [11.11, 3.489, 0.722], [8.939, 10.53, 3.092], [10.115, 0.631, 9.233], [10.489, 5.568, 10.39], [4.278, 1.761, 7.792], [0.488, 0.767, 11.12], [3.752, 1.001, 10.146], [10.572, 2.945, 9.949], [1.569, 8.086, 6.028], [2.524, 5.291, 1.274], [8.712, 2.347, 11.573], [10.439, 0.975, 1.574], [11.34, 10.39, 4.587], [4.958, 3.952, 9.616], [4.712, 8.617, 1.028], [1.484, 1.755, 1.781], [2.314, 10.628, 11.305], [10.372, 4.613, 7.325], [8.075, 4.32, 9.582], [6.466, 3.699, 4.083], [0.327, 7.271, 3.698], [4.291, 6.704, 10.69], [2.553, 5.525, 4.294], [6.489, 10.706, 10.899], [3.771, 8.235, 4.646], [5.523, 10.014, 8.21], [10.585, 9.1, 7.133], [3.805, 11.246, 5.681], [9.586, 3.072, 3.169], [10.355, 6.845, 6.068], [2.248, 7.991, 11.329]], "Ta": [[3.768, 6.9, 0.971], [11.288, 2.652, 2.465], [9.244, 4.13, 10.991], [10.209, 1.185, 11.104], [2.36, 1.069, 0.043], [0.226, 0.415, 5.84], [1.074, 8.89, 7.705], [4.316, 1.449, 5.882], [1.339, 5.942, 2.813], [8.098, 9.587, 10.747], [6.513, 8.286, 7.944], [9.998, 10.469, 8.399], [10.629, 11.091, 2.867], [3.577, 2.775, 9.291]]}}, "run_times": ["melt and quench on the learned potential PET-MAD-S 1.6, 6 runs (98 to 104 atoms): 3,955 to 10,203 s each on 4 vCPUs (AMD EPYC, Intel Xeon).", "r²SCAN+rVV10 relaxation in VASP, 6 runs (98 to 104 atoms): 456 to 6,449 s each on 16 vCPUs (AMD EPYC, Intel Xeon).", "r²SCAN response to a field in VASP, 3 runs (98 to 99 atoms): 2,312 to 3,804 s each on 16 vCPUs (AMD EPYC, Intel Xeon).", "r²SCAN response to a field in VASP (again, by damped steps, as the Born charges had missed their sum rule), with no result, 2 runs: 3,888 to 4,682 s each on 16 vCPUs (AMD EPYC).", "r²SCAN+rVV10 elastic constants in VASP, 5 runs (98 to 104 atoms): 596 to 2,002 s each on 16 vCPUs (AMD EPYC, Intel Xeon).", "HSE06 levels in VASP, 4 runs (98 to 99 atoms): 241 to 803 s each on 16 vCPUs (AMD EPYC, Intel Xeon).", "r²SCAN optical spectrum in VASP, 4 runs (98 to 99 atoms): 518 to 927 s each on 16 vCPUs (AMD EPYC, Intel Xeon).", "r²SCAN response to a field in VASP (again, by damped steps, as the Born charges had missed their sum rule) (98 atoms): 1,764 s on 16 vCPUs (Intel Xeon).", "r²SCAN+rVV10 elastic constants in VASP, with no result: 1,018 s on 16 vCPUs (Intel Xeon).", "r²SCAN+rVV10 force constants in VASP (99 atoms): 659 s on 16 vCPUs (AMD EPYC).", "r²SCAN response to a field in VASP, with no result: 7,676 s on 16 vCPUs (AMD EPYC)."]}